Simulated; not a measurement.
{"material": "amorphous Zn₀.₉Hf₀.₁O₀.₆₇N₀.₂₉ on GaN", "family": "amorphous insulators on GaN and silicon carbide", "design": {"channel": "GaN", "host": "Zn", "guest": "Hf", "share": 0.1, "nitrogen": 0.3}, "what": "one periodic stack of amorphous Zn₀.₉Hf₀.₁O₀.₆₇N₀.₂₉ and GaN(0001), with two interfaces", "formula": "Ga120Hf8Zn68H18N144O57", "method": "Quenched from the melt with the learned potential PET-MAD, and partly relaxed in r²SCAN with the channel's inner planes held. The barriers use this stack's line-up, HSE06 edges for the channel, and dielectric-dependent PBE0 edges for the vibrating glass. The channel is two mirrored halves, whose backs are capped with hydrogen and face each other across a gap.", "check_against_measurements": {"summary": "Barriers for holes were compared with 18 photoemission values from three groups, mostly of simple oxides on GaN. A change of insulator within one group's values was 0.63 eV off, against 1.03 eV for predicting no change, but among the metal oxides alone it was hardly better than predicting no change. Barriers for electrons failed the same check (1.6 eV off, no better than no change), and oxynitrides, the interface's own dipole and the other properties are unchecked.", "properties": {"barrier for holes": {"bar": "missed, with an error in a change of 0.63 eV, where 0.5 was allowed and predicting no change gives 1.03", "least_change_taken_as_resolved": "0.65 eV"}}, "failed": {"barrier for electrons": "an error in a change of 1.63 eV, against a bar of 0.50 and 1.60 for predicting no change"}}, "known_limit": "Against 12 measured cases on GaN and SiC, ten of this method's conduction edges were within about 0.8 eV, as often high as low. MgO's was about 3 eV too low, and that of an oxide of Al and Ti 1.5 eV too high. So a change in the barrier for electrons between insulators was no better than predicting none.", "caveats": ["By our own rule, a cell is partly crystallised if its cations' strongest Bragg peak is over half a perfect crystal's. Glassy ones have 0.15 to 0.4 of it, and some lie between.", "The hybrid's gaps of these glasses can miss those of real films by about 2 eV either way. Silica's is 9.9 eV against a measured 8.9 (Afanas'ev and Stesmans, 2000), and MgO's barriers on GaN are 2.3 eV for holes and 0.1 for electrons, against a measured 1.2 and 2.8 (Supardan and colleagues, 2019)."], "against_photoemission": "This very pair wasn't compared. In the check's ZnO on GaN, the barrier for holes is 0.71 eV below one group's measured value. Nitrogen moves the valence edge, and this design may miss by another amount.", "quench_ps": 14.7, "partly_crystallised": false, "strongest_bragg_peak_of_the_cations": 0.277, "barriers_ev": {"electrons": -0.429, "holes": -0.278}, "r2scan_gap_at_one_k_point_ev": 1.176, "largest_force_left_ev_angstrom": 0.084, "structure_from_learned_potential": {"lattice_angstrom": [[9.567, 5.524, 0.0], [-9.567, 5.524, 0.0], [0.0, 0.0, 49.892]], "sites_fractional": [["Ga", 0.9937, 0.492, 0.5631], ["Ga", 0.1648, 0.8315, 0.5592], ["Ga", 1.0, 0.0019, 0.5621], ["Ga", 0.1646, 0.3331, 0.5621], ["Ga", 0.3354, 0.6659, 0.5622], ["Ga", 0.331, 0.1667, 0.5629], ["Ga", 0.5011, 0.5001, 0.56], ["Ga", 0.6721, 0.834, 0.5627], ["Ga", 0.4987, 0.0016, 0.5629], ["Ga", 0.6636, 0.3331, 0.5659], ["Ga", 0.8335, 0.6603, 0.5615], ["Ga", 0.8304, 0.1595, 0.5627], ["N", 0.1648, 0.6607, 0.5502], ["N", 0.3334, 0.0012, 0.5496], ["N", 0.1678, 0.1688, 0.5494], ["N", 0.3318, 0.4997, 0.5494], ["N", 0.5004, 0.8341, 0.5505], ["N", 0.4985, 0.3304, 0.5498], ["N", 0.6679, 0.6665, 0.5485], ["N", 0.8334, 0.9989, 0.5485], ["N", 0.6655, 0.1665, 0.5508], ["N", 0.8306, 0.4921, 0.5494], ["N", 0.9989, 0.8329, 0.5485], ["N", 0.9964, 0.3287, 0.5499], ["Ga", 0.1661, 0.6649, 0.5103], ["Ga", 0.3342, 0.001, 0.5102], ["Ga", 0.1669, 0.1668, 0.5103], ["Ga", 0.333, 0.4998, 0.5101], ["Ga", 0.5006, 0.8338, 0.5107], ["Ga", 0.5006, 0.3325, 0.5106], ["Ga", 0.6674, 0.6673, 0.5099], ["Ga", 0.8334, 1.0, 0.51], ["Ga", 0.6669, 0.1675, 0.5112], ["Ga", 0.8325, 0.4983, 0.5105], ["Ga", 0.999, 0.8334, 0.5099], ["Ga", 0.9992, 0.3325, 0.5106], ["N", 0.0, 0.5, 0.4975], ["N", 0.1667, 0.8333, 0.4975], ["N", 0.0, 0.0, 0.4975], ["N", 0.1667, 0.3333, 0.4975], ["N", 0.3333, 0.6667, 0.4975], ["N", 0.3333, 0.1667, 0.4975], ["N", 0.5, 0.5, 0.4975], ["N", 0.6667, 0.8333, 0.4975], ["N", 0.5, 0.0, 0.4975], ["N", 0.6667, 0.3333, 0.4975], ["N", 0.8333, 0.6667, 0.4975], ["N", 0.8333, 0.1667, 0.4975], ["Ga", 0.0, 0.5, 0.4583], ["Ga", 0.1667, 0.8333, 0.4583], ["Ga", 0.0, 0.0, 0.4583], ["Ga", 0.1667, 0.3333, 0.4583], ["Ga", 0.3333, 0.6667, 0.4583], ["Ga", 0.3333, 0.1667, 0.4583], ["Ga", 0.5, 0.5, 0.4583], ["Ga", 0.6667, 0.8333, 0.4583], ["Ga", 0.5, 0.0, 0.4583], ["Ga", 0.6667, 0.3333, 0.4583], ["Ga", 0.8333, 0.6667, 0.4583], ["Ga", 0.8333, 0.1667, 0.4583], ["N", 0.1667, 0.6667, 0.4454], ["N", 0.3333, 1.0, 0.4454], ["N", 0.1667, 0.1667, 0.4454], ["N", 0.3333, 0.5, 0.4454], ["N", 0.5, 0.8333, 0.4454], ["N", 0.5, 0.3333, 0.4454], ["N", 0.6667, 0.6667, 0.4454], ["N", 0.8333, 1.0, 0.4454], ["N", 0.6667, 0.1667, 0.4454], ["N", 0.8333, 0.5, 0.4454], ["N", 0.0, 0.8333, 0.4454], ["N", 1.0, 0.3333, 0.4454], ["Ga", 0.1667, 0.6667, 0.4062], ["Ga", 0.3333, 1.0, 0.4062], ["Ga", 0.1667, 0.1667, 0.4062], ["Ga", 0.3333, 0.5, 0.4062], ["Ga", 0.5, 0.8333, 0.4062], ["Ga", 0.5, 0.3333, 0.4062], ["Ga", 0.6667, 0.6667, 0.4062], ["Ga", 0.8333, 1.0, 0.4062], ["Ga", 0.6667, 0.1667, 0.4062], ["Ga", 0.8333, 0.5, 0.4062], ["Ga", 0.0, 0.8333, 0.4062], ["Ga", 1.0, 0.3333, 0.4062], ["N", 0.0, 0.5, 0.3934], ["N", 0.1667, 0.8333, 0.3934], ["N", 0.0, 0.0, 0.3934], ["N", 0.1667, 0.3333, 0.3934], ["N", 0.3333, 0.6667, 0.3934], ["N", 0.3333, 0.1667, 0.3934], ["N", 0.5, 0.5, 0.3934], ["N", 0.6667, 0.8333, 0.3934], ["N", 0.5, 0.0, 0.3934], ["N", 0.6667, 0.3333, 0.3934], ["N", 0.8333, 0.6667, 0.3934], ["N", 0.8333, 0.1667, 0.3934], ["Ga", 0.0, 0.5, 0.3541], ["Ga", 0.1667, 0.8333, 0.3541], ["Ga", 0.0, 0.0, 0.3541], ["Ga", 0.1667, 0.3333, 0.3541], ["Ga", 0.3333, 0.6667, 0.3541], ["Ga", 0.3333, 0.1667, 0.3541], ["Ga", 0.5, 0.5, 0.3541], ["Ga", 0.6667, 0.8333, 0.3541], ["Ga", 0.5, 0.0, 0.3541], ["Ga", 0.6667, 0.3333, 0.3541], ["Ga", 0.8333, 0.6667, 0.3541], ["Ga", 0.8333, 0.1667, 0.3541], ["N", 0.1667, 0.6667, 0.3413], ["N", 0.3333, 1.0, 0.3413], ["N", 0.1667, 0.1667, 0.3413], ["N", 0.3333, 0.5, 0.3413], ["N", 0.5, 0.8333, 0.3413], ["N", 0.5, 0.3333, 0.3413], ["N", 0.6667, 0.6667, 0.3413], ["N", 0.8333, 1.0, 0.3413], ["N", 0.6667, 0.1667, 0.3413], ["N", 0.8333, 0.5, 0.3413], ["N", 0.0, 0.8333, 0.3413], ["N", 1.0, 0.3333, 0.3413], ["H", 0.3333, 1.0, 0.3209], ["H", 0.1667, 0.1667, 0.3209], ["H", 0.3333, 0.5, 0.3209], ["H", 0.5, 0.8333, 0.3209], ["H", 0.6667, 0.6667, 0.3209], ["H", 0.6667, 0.1667, 0.3209], ["H", 0.8333, 0.5, 0.3209], ["H", 0.0, 0.8333, 0.3209], ["H", 1.0, 0.3333, 0.3209], ["Ga", 0.9972, 0.5027, 0.9999], ["Ga", 0.1641, 0.8317, 0.9971], ["Ga", 0.9996, 0.9996, 0.0001], ["Ga", 0.1652, 0.3355, 0.0002], ["Ga", 0.3287, 0.667, 0.9997], ["Ga", 0.3304, 0.1665, 0.9984], ["Ga", 0.4984, 0.5042, 0.0004], ["Ga", 0.666, 0.8345, 0.0062], ["Ga", 0.5019, 0.0047, 0.9993], ["Ga", 0.6669, 0.3373, 0.0011], ["Ga", 0.8356, 0.6687, 0.9995], ["Ga", 0.8319, 0.1712, 0.0001], ["N", 0.1635, 0.6679, 0.0127], ["N", 0.3323, 0.9997, 0.0113], ["N", 0.1665, 0.1676, 0.0132], ["N", 0.332, 0.5033, 0.0137], ["N", 0.4988, 0.8361, 0.0125], ["N", 0.4975, 0.3337, 0.0126], ["N", 0.6693, 0.6694, 0.0133], ["N", 0.8318, 0.0038, 0.0131], ["N", 0.6655, 0.1691, 0.0127], ["N", 0.8322, 0.5024, 0.0131], ["N", 0.0008, 0.8333, 0.0127], ["N", 0.9968, 0.3356, 0.0128], ["Ga", 0.166, 0.6672, 0.0518], ["Ga", 0.3323, 0.9998, 0.0512], ["Ga", 0.1675, 0.1672, 0.052], ["Ga", 0.3329, 0.5002, 0.0523], ["Ga", 0.498, 0.8334, 0.0526], ["Ga", 0.4989, 0.3326, 0.0519], ["Ga", 0.6673, 0.6653, 0.0529], ["Ga", 0.8352, 0.0021, 0.0528], ["Ga", 0.6665, 0.1668, 0.0521], ["Ga", 0.8337, 0.5005, 0.0522], ["Ga", 0.0009, 0.8332, 0.0517], ["Ga", 0.0002, 0.3342, 0.052], ["N", 0.0, 0.5, 0.0649], ["N", 0.1667, 0.8333, 0.0649], ["N", 0.0, 0.0, 0.0649], ["N", 0.1667, 0.3333, 0.0649], ["N", 0.3333, 0.6667, 0.0649], ["N", 0.3333, 0.1667, 0.0649], ["N", 0.5, 0.5, 0.0649], ["N", 0.6667, 0.8333, 0.0649], ["N", 0.5, 0.0, 0.0649], ["N", 0.6667, 0.3333, 0.0649], ["N", 0.8333, 0.6667, 0.0649], ["N", 0.8333, 0.1667, 0.0649], ["Ga", 0.0, 0.5, 0.1041], ["Ga", 0.1667, 0.8333, 0.1041], ["Ga", 0.0, 0.0, 0.1041], ["Ga", 0.1667, 0.3333, 0.1041], ["Ga", 0.3333, 0.6667, 0.1041], ["Ga", 0.3333, 0.1667, 0.1041], ["Ga", 0.5, 0.5, 0.1041], ["Ga", 0.6667, 0.8333, 0.1041], ["Ga", 0.5, 0.0, 0.1041], ["Ga", 0.6667, 0.3333, 0.1041], ["Ga", 0.8333, 0.6667, 0.1041], ["Ga", 0.8333, 0.1667, 0.1041], ["N", 0.1667, 0.6667, 0.1169], ["N", 0.3333, 1.0, 0.1169], ["N", 0.1667, 0.1667, 0.1169], ["N", 0.3333, 0.5, 0.1169], ["N", 0.5, 0.8333, 0.1169], ["N", 0.5, 0.3333, 0.1169], ["N", 0.6667, 0.6667, 0.1169], ["N", 0.8333, 1.0, 0.1169], ["N", 0.6667, 0.1667, 0.1169], ["N", 0.8333, 0.5, 0.1169], ["N", 0.0, 0.8333, 0.1169], ["N", 1.0, 0.3333, 0.1169], ["Ga", 0.1667, 0.6667, 0.1562], ["Ga", 0.3333, 1.0, 0.1562], ["Ga", 0.1667, 0.1667, 0.1562], ["Ga", 0.3333, 0.5, 0.1562], ["Ga", 0.5, 0.8333, 0.1562], ["Ga", 0.5, 0.3333, 0.1562], ["Ga", 0.6667, 0.6667, 0.1562], ["Ga", 0.8333, 1.0, 0.1562], ["Ga", 0.6667, 0.1667, 0.1562], ["Ga", 0.8333, 0.5, 0.1562], ["Ga", 0.0, 0.8333, 0.1562], ["Ga", 1.0, 0.3333, 0.1562], ["N", 0.0, 0.5, 0.169], ["N", 0.1667, 0.8333, 0.169], ["N", 0.0, 0.0, 0.169], ["N", 0.1667, 0.3333, 0.169], ["N", 0.3333, 0.6667, 0.169], ["N", 0.3333, 0.1667, 0.169], ["N", 0.5, 0.5, 0.169], ["N", 0.6667, 0.8333, 0.169], ["N", 0.5, 0.0, 0.169], ["N", 0.6667, 0.3333, 0.169], ["N", 0.8333, 0.6667, 0.169], ["N", 0.8333, 0.1667, 0.169], ["Ga", 0.0, 0.5, 0.2082], ["Ga", 0.1667, 0.8333, 0.2082], ["Ga", 0.0, 0.0, 0.2082], ["Ga", 0.1667, 0.3333, 0.2082], ["Ga", 0.3333, 0.6667, 0.2082], ["Ga", 0.3333, 0.1667, 0.2082], ["Ga", 0.5, 0.5, 0.2082], ["Ga", 0.6667, 0.8333, 0.2082], ["Ga", 0.5, 0.0, 0.2082], ["Ga", 0.6667, 0.3333, 0.2082], ["Ga", 0.8333, 0.6667, 0.2082], ["Ga", 0.8333, 0.1667, 0.2082], ["N", 0.1667, 0.6667, 0.2211], ["N", 0.3333, 1.0, 0.2211], ["N", 0.1667, 0.1667, 0.2211], ["N", 0.3333, 0.5, 0.2211], ["N", 0.5, 0.8333, 0.2211], ["N", 0.5, 0.3333, 0.2211], ["N", 0.6667, 0.6667, 0.2211], ["N", 0.8333, 1.0, 0.2211], ["N", 0.6667, 0.1667, 0.2211], ["N", 0.8333, 0.5, 0.2211], ["N", 0.0, 0.8333, 0.2211], ["N", 1.0, 0.3333, 0.2211], ["H", 0.3333, 1.0, 0.2415], ["H", 0.1667, 0.1667, 0.2415], ["H", 0.3333, 0.5, 0.2415], ["H", 0.5, 0.8333, 0.2415], ["H", 0.6667, 0.6667, 0.2415], ["H", 0.6667, 0.1667, 0.2415], ["H", 0.8333, 0.5, 0.2415], ["H", 0.0, 0.8333, 0.2415], ["H", 1.0, 0.3333, 0.2415], ["Hf", 0.8459, 0.9793, 0.6261], ["N", 0.2899, 0.7301, 0.9028], ["Zn", 0.1609, 0.1756, 0.6169], ["Zn", 0.1345, 0.4507, 0.8409], ["O", 0.8786, 0.3102, 0.7598], ["Hf", 0.8074, 0.4927, 0.9341], ["Zn", 0.1649, 0.2796, 0.7383], ["O", 0.7921, 0.4957, 0.8007], ["N", 0.6658, 0.8429, 0.9383], ["Zn", 0.0206, 0.7711, 0.6542], ["Zn", 0.9112, 0.9232, 0.6858], ["Zn", 0.3544, 0.1129, 0.7862], ["Zn", 0.8284, 0.9991, 0.9514], ["N", 0.6795, 0.8375, 0.6009], ["Hf", 0.1343, 0.8173, 0.7834], ["N", 0.7292, 0.3046, 0.9103], ["O", 0.9815, 0.1193, 0.7486], ["O", 0.5415, 0.3044, 0.7346], ["O", 0.2178, 0.8896, 0.6481], ["Zn", 0.0623, 0.2424, 0.6811], ["N", 0.1619, 0.3387, 0.9623], ["O", 0.4914, 0.9387, 0.6941], ["O", 0.1642, 0.3429, 0.5998], ["O", 0.9869, 0.6275, 0.9143], ["Zn", 0.3192, 0.9369, 0.6801], ["Hf", 0.7946, 0.0741, 0.7321], ["N", 0.0487, 0.4045, 0.6937], ["Zn", 0.0329, 0.8688, 0.8382], ["Hf", 0.4962, 0.9743, 0.8263], ["O", 0.225, 0.9913, 0.7581], ["N", 0.3253, 0.4883, 0.8387], ["Zn", 0.023, 0.7122, 0.7166], ["N", 0.1608, 0.8229, 0.9583], ["Zn", 0.9558, 0.7397, 0.8889], ["O", 0.608, 0.7166, 0.8766], ["O", 0.6051, 0.0456, 0.7512], ["N", 0.8874, 0.5753, 0.6578], ["O", 0.3804, 0.6393, 0.6698], ["N", 0.5362, 0.3618, 0.8607], ["Zn", 0.7078, 0.1815, 0.7812], ["O", 0.4031, 0.6813, 0.7419], ["Zn", 0.2341, 0.5708, 0.7613], ["O", 0.3783, 0.8073, 0.8514], ["Zn", 0.7507, 0.1262, 0.6732], ["Zn", 0.7522, 0.6286, 0.6699], ["O", 0.0071, 0.8813, 0.7143], ["Zn", 0.9965, 0.2458, 0.7811], ["Zn", 0.9009, 0.8947, 0.748], ["O", 0.5026, 0.5084, 0.5972], ["Zn", 0.466, 0.6505, 0.8211], ["Zn", 0.3113, 0.1733, 0.9146], ["Zn", 0.7091, 0.8991, 0.8031], ["O", 0.5887, 0.1716, 0.8086], ["Zn", 0.7617, 0.6484, 0.7882], ["N", 0.5047, 0.5141, 0.9627], ["O", 0.8259, 0.1421, 0.6002], ["O", 0.1975, 0.389, 0.7692], ["Zn", 0.4489, 0.5055, 0.6708], ["Zn", 0.1547, 0.168, 0.9547], ["O", 0.3186, 0.9416, 0.804], ["O", 0.9448, 0.7993, 0.7741], ["Zn", 0.1133, 0.3065, 0.8977], ["O", 0.64, 0.5729, 0.7559], ["Zn", 0.9038, 0.4986, 0.7709], ["N", 0.6545, 0.3315, 0.6043], ["Zn", 0.5215, 0.8262, 0.6681], ["Hf", 0.892, 0.1157, 0.8394], ["Zn", 0.9828, 0.3058, 0.6194], ["O", 0.6639, 0.9676, 0.6477], ["Zn", 0.5429, 0.1299, 0.7218], ["Zn", 0.0006, 0.847, 0.9461], ["O", 0.9995, 0.485, 0.6018], ["O", 0.4984, 0.8176, 0.7992], ["O", 0.6701, 0.3447, 0.9633], ["Zn", 0.8784, 0.341, 0.8851], ["Zn", 0.8223, 0.4958, 0.6198], ["O", 0.8332, 0.6624, 0.962], ["O", 0.8773, 0.0712, 0.6953], ["Zn", 0.3781, 0.7971, 0.7185], ["Zn", 0.647, 0.5391, 0.8771], ["Zn", 0.4307, 0.7115, 0.8788], ["O", 0.6705, 0.7168, 0.8135], ["Zn", 0.5793, 0.2428, 0.883], ["O", 0.9339, 0.2011, 0.8757], ["O", 0.8264, 0.273, 0.6464], ["Zn", 0.274, 0.352, 0.8074], ["O", 0.1411, 0.8889, 0.8723], ["Zn", 0.4931, 0.344, 0.9548], ["Zn", 0.521, 0.849, 0.6114], ["Zn", 0.6655, 0.1763, 0.9416], ["Zn", 0.6012, 0.6741, 0.7266], ["N", 0.0032, 0.0073, 0.5999], ["N", 0.839, 0.6531, 0.5991], ["N", 0.8641, 0.8298, 0.6524], ["O", 0.7394, 0.2021, 0.7082], ["O", 0.8321, 0.6579, 0.8589], ["N", 0.3318, 0.1646, 0.9577], ["Zn", 0.4927, 0.34, 0.6168], ["O", 0.9842, 0.503, 0.9615], ["N", 0.9899, 0.9987, 0.9626], ["Zn", 0.1604, 0.6611, 0.6093], ["Hf", 0.3243, 0.9105, 0.8803], ["N", 0.3246, 0.6717, 0.9617], ["Zn", 0.906, 0.558, 0.8342], ["O", 0.8195, 0.0904, 0.7958], ["Zn", 0.6627, 0.6675, 0.9469], ["O", 0.6811, 0.9888, 0.8397], ["Zn", 0.3581, 0.3565, 0.8619], ["Zn", 0.9886, 0.8323, 0.6064], ["Zn", 0.1982, 0.0397, 0.7224], ["O", 0.39, 0.0539, 0.9105], ["Zn", 0.6809, 0.1812, 0.6163], ["Zn", 0.0565, 0.0362, 0.8811], ["O", 0.3738, 0.3805, 0.642], ["Zn", 0.3149, 0.9916, 0.6157], ["O", 0.4892, 0.0001, 0.6017], ["Zn", 0.2053, 0.5788, 0.687], ["N", 0.4064, 0.2954, 0.7971], ["Zn", 0.6935, 0.4915, 0.7238], ["N", 0.712, 0.8653, 0.7388], ["O", 0.6989, 0.565, 0.9153], ["O", 0.9364, 0.8848, 0.9076], ["Zn", 0.9107, 0.3782, 0.7209], ["O", 0.2172, 0.233, 0.7066], ["Zn", 0.3332, 0.991, 0.9484], ["Zn", 0.5506, 0.8475, 0.7615], ["Zn", 0.5095, 0.3897, 0.7672], ["O", 0.3703, 0.0987, 0.7017], ["O", 0.0705, 0.4329, 0.9138], ["Zn", 0.1212, 0.5947, 0.8832], ["Zn", 0.5551, 0.321, 0.8237], ["Zn", 0.6818, 0.6693, 0.6078], ["O", 0.1132, 0.6413, 0.7676], ["O", 0.0538, 0.741, 0.8189], ["O", 0.1636, 0.8265, 0.5968], ["Zn", 0.4932, 0.8231, 0.9476], ["O", 0.8825, 0.5371, 0.7307], ["O", 0.0639, 0.2708, 0.8188], ["N", 0.9932, 0.4791, 0.8567], ["O", 0.4811, 0.071, 0.8599], ["Zn", 0.7394, 0.8268, 0.9044], ["Hf", 0.1637, 0.6599, 0.9388], ["Zn", 0.4209, 0.3, 0.7048], ["N", 0.9427, 0.9686, 0.8468], ["Zn", 0.9995, 0.3359, 0.9487], ["Zn", 0.338, 0.4945, 0.6154], ["O", 0.1985, 0.7463, 0.702], ["O", 0.8252, 0.1722, 0.9618], ["O", 0.021, 0.1692, 0.6445], ["O", 0.3375, 0.6685, 0.602], ["Zn", 0.7607, 0.7891, 0.8487], ["N", 0.5948, 0.5471, 0.6962], ["Zn", 0.3324, 0.5026, 0.9539], ["N", 0.2188, 0.2225, 0.8892], ["O", 0.5153, 0.009, 0.9611], ["O", 0.3239, 0.1627, 0.6014], ["Zn", 0.9272, 0.4377, 0.6691]]}, "structure_after_r2scan": {"lattice_angstrom": [[9.567, 5.524, 0.0], [-9.567, 5.524, 0.0], [0.0, 0.0, 49.892]], "sites_fractional": [["Ga", 0.9945, 0.493, 0.5629], ["Ga", 0.1659, 0.8334, 0.56], ["Ga", 0.0004, 0.0022, 0.5623], ["Ga", 0.1659, 0.3343, 0.5621], ["Ga", 0.3355, 0.6659, 0.5621], ["Ga", 0.3322, 0.1688, 0.563], ["Ga", 0.5023, 0.5013, 0.5601], ["Ga", 0.6734, 0.8354, 0.5633], ["Ga", 0.4998, 0.003, 0.5631], ["Ga", 0.6646, 0.3334, 0.5665], ["Ga", 0.8341, 0.6612, 0.5619], ["Ga", 0.8323, 0.1613, 0.5629], ["N", 0.1657, 0.6628, 0.5502], ["N", 0.3342, 0.0025, 0.5499], ["N", 0.1684, 0.1695, 0.5494], ["N", 0.3328, 0.5005, 0.5492], ["N", 0.5013, 0.8349, 0.5507], ["N", 0.5002, 0.3317, 0.5499], ["N", 0.6692, 0.6683, 0.5486], ["N", 0.834, 0.9998, 0.5487], ["N", 0.6669, 0.1674, 0.5509], ["N", 0.8309, 0.4927, 0.5495], ["N", 0.0001, 0.8335, 0.5487], ["N", 0.9979, 0.33, 0.5498], ["Ga", 0.1661, 0.6654, 0.5105], ["Ga", 0.3342, 0.0012, 0.5104], ["Ga", 0.167, 0.167, 0.5104], ["Ga", 0.333, 0.4999, 0.5101], ["Ga", 0.5009, 0.834, 0.5109], ["Ga", 0.5008, 0.3326, 0.5107], ["Ga", 0.6677, 0.6678, 0.5101], ["Ga", 0.8333, 1.0, 0.5102], ["Ga", 0.6671, 0.1678, 0.5113], ["Ga", 0.8323, 0.4983, 0.5107], ["Ga", 0.9992, 0.8334, 0.5101], ["Ga", 0.9993, 0.3326, 0.5106], ["N", 0.0, 0.5, 0.4975], ["N", 0.1667, 0.8333, 0.4975], ["N", 0.0, 0.0, 0.4975], ["N", 0.1667, 0.3333, 0.4975], ["N", 0.3333, 0.6667, 0.4975], ["N", 0.3333, 0.1667, 0.4975], ["N", 0.5, 0.5, 0.4975], ["N", 0.6667, 0.8333, 0.4975], ["N", 0.5, 0.0, 0.4975], ["N", 0.6667, 0.3333, 0.4975], ["N", 0.8333, 0.6667, 0.4975], ["N", 0.8333, 0.1667, 0.4975], ["Ga", 0.0, 0.5, 0.4583], ["Ga", 0.1667, 0.8333, 0.4583], ["Ga", 0.0, 0.0, 0.4583], ["Ga", 0.1667, 0.3333, 0.4583], ["Ga", 0.3333, 0.6667, 0.4583], ["Ga", 0.3333, 0.1667, 0.4583], ["Ga", 0.5, 0.5, 0.4583], ["Ga", 0.6667, 0.8333, 0.4583], ["Ga", 0.5, 0.0, 0.4583], ["Ga", 0.6667, 0.3333, 0.4583], ["Ga", 0.8333, 0.6667, 0.4583], ["Ga", 0.8333, 0.1667, 0.4583], ["N", 0.1667, 0.6667, 0.4454], ["N", 0.3333, 1.0, 0.4454], ["N", 0.1667, 0.1667, 0.4454], ["N", 0.3333, 0.5, 0.4454], ["N", 0.5, 0.8333, 0.4454], ["N", 0.5, 0.3333, 0.4454], ["N", 0.6667, 0.6667, 0.4454], ["N", 0.8333, 1.0, 0.4454], ["N", 0.6667, 0.1667, 0.4454], ["N", 0.8333, 0.5, 0.4454], ["N", 0.0, 0.8333, 0.4454], ["N", 1.0, 0.3333, 0.4454], ["Ga", 0.1667, 0.6667, 0.4062], ["Ga", 0.3333, 1.0, 0.4062], ["Ga", 0.1667, 0.1667, 0.4062], ["Ga", 0.3333, 0.5, 0.4062], ["Ga", 0.5, 0.8333, 0.4062], ["Ga", 0.5, 0.3333, 0.4062], ["Ga", 0.6667, 0.6667, 0.4062], ["Ga", 0.8333, 1.0, 0.4062], ["Ga", 0.6667, 0.1667, 0.4062], ["Ga", 0.8333, 0.5, 0.4062], ["Ga", 0.0, 0.8333, 0.4062], ["Ga", 1.0, 0.3333, 0.4062], ["N", 0.0, 0.5, 0.3934], ["N", 0.1667, 0.8333, 0.3934], ["N", 0.0, 0.0, 0.3934], ["N", 0.1667, 0.3333, 0.3934], ["N", 0.3333, 0.6667, 0.3934], ["N", 0.3333, 0.1667, 0.3934], ["N", 0.5, 0.5, 0.3934], ["N", 0.6667, 0.8333, 0.3934], ["N", 0.5, 0.0, 0.3934], ["N", 0.6667, 0.3333, 0.3934], ["N", 0.8333, 0.6667, 0.3934], ["N", 0.8333, 0.1667, 0.3934], ["Ga", 0.0, 0.5, 0.3541], ["Ga", 0.1667, 0.8333, 0.3541], ["Ga", 0.0, 0.0, 0.3541], ["Ga", 0.1667, 0.3333, 0.3541], ["Ga", 0.3333, 0.6667, 0.3541], ["Ga", 0.3333, 0.1667, 0.3541], ["Ga", 0.5, 0.5, 0.3541], ["Ga", 0.6667, 0.8333, 0.3541], ["Ga", 0.5, 0.0, 0.3541], ["Ga", 0.6667, 0.3333, 0.3541], ["Ga", 0.8333, 0.6667, 0.3541], ["Ga", 0.8333, 0.1667, 0.3541], ["N", 0.1667, 0.6667, 0.3413], ["N", 0.3333, 1.0, 0.3413], ["N", 0.1667, 0.1667, 0.3413], ["N", 0.3333, 0.5, 0.3413], ["N", 0.5, 0.8333, 0.3413], ["N", 0.5, 0.3333, 0.3413], ["N", 0.6667, 0.6667, 0.3413], ["N", 0.8333, 1.0, 0.3413], ["N", 0.6667, 0.1667, 0.3413], ["N", 0.8333, 0.5, 0.3413], ["N", 0.0, 0.8333, 0.3413], ["N", 1.0, 0.3333, 0.3413], ["H", 0.3333, 1.0, 0.3209], ["H", 0.1667, 0.1667, 0.3209], ["H", 0.3333, 0.5, 0.3209], ["H", 0.5, 0.8333, 0.3209], ["H", 0.6667, 0.6667, 0.3209], ["H", 0.6667, 0.1667, 0.3209], ["H", 0.8333, 0.5, 0.3209], ["H", 0.0, 0.8333, 0.3209], ["H", 1.0, 0.3333, 0.3209], ["Ga", 0.9986, 0.502, 0.9997], ["Ga", 0.1649, 0.8304, 0.9967], ["Ga", 0.0011, 0.9988, 0.9997], ["Ga", 0.1658, 0.3333, 0.9998], ["Ga", 0.3301, 0.6661, 0.9995], ["Ga", 0.3326, 0.1657, 0.9981], ["Ga", 0.4989, 0.5024, 0.9999], ["Ga", 0.6672, 0.8337, 0.0054], ["Ga", 0.5033, 0.0034, 0.999], ["Ga", 0.6683, 0.3365, 0.0008], ["Ga", 0.8365, 0.6675, 0.9992], ["Ga", 0.8327, 0.17, 0.9999], ["N", 0.1647, 0.6671, 0.0127], ["N", 0.3334, 0.9985, 0.0113], ["N", 0.1682, 0.1664, 0.0131], ["N", 0.3327, 0.5019, 0.0135], ["N", 0.5, 0.8351, 0.0125], ["N", 0.4991, 0.333, 0.0126], ["N", 0.6699, 0.6683, 0.013], ["N", 0.8333, 0.0029, 0.013], ["N", 0.6666, 0.1683, 0.0128], ["N", 0.8336, 0.5016, 0.0131], ["N", 0.0016, 0.8323, 0.0126], ["N", 0.998, 0.3349, 0.0127], ["Ga", 0.166, 0.6672, 0.0515], ["Ga", 0.3324, 0.9996, 0.0509], ["Ga", 0.1677, 0.1671, 0.0517], ["Ga", 0.3329, 0.5, 0.052], ["Ga", 0.4984, 0.8335, 0.0523], ["Ga", 0.499, 0.3325, 0.0517], ["Ga", 0.6673, 0.6654, 0.0525], ["Ga", 0.835, 0.0019, 0.0525], ["Ga", 0.6665, 0.1668, 0.0519], ["Ga", 0.8338, 0.5004, 0.052], ["Ga", 0.001, 0.8331, 0.0514], ["Ga", 0.0003, 0.3342, 0.0518], ["N", 0.0, 0.5, 0.0649], ["N", 0.1667, 0.8333, 0.0649], ["N", 0.0, 0.0, 0.0649], ["N", 0.1667, 0.3333, 0.0649], ["N", 0.3333, 0.6667, 0.0649], ["N", 0.3333, 0.1667, 0.0649], ["N", 0.5, 0.5, 0.0649], ["N", 0.6667, 0.8333, 0.0649], ["N", 0.5, 0.0, 0.0649], ["N", 0.6667, 0.3333, 0.0649], ["N", 0.8333, 0.6667, 0.0649], ["N", 0.8333, 0.1667, 0.0649], ["Ga", 0.0, 0.5, 0.1041], ["Ga", 0.1667, 0.8333, 0.1041], ["Ga", 0.0, 0.0, 0.1041], ["Ga", 0.1667, 0.3333, 0.1041], ["Ga", 0.3333, 0.6667, 0.1041], ["Ga", 0.3333, 0.1667, 0.1041], ["Ga", 0.5, 0.5, 0.1041], ["Ga", 0.6667, 0.8333, 0.1041], ["Ga", 0.5, 0.0, 0.1041], ["Ga", 0.6667, 0.3333, 0.1041], ["Ga", 0.8333, 0.6667, 0.1041], ["Ga", 0.8333, 0.1667, 0.1041], ["N", 0.1667, 0.6667, 0.1169], ["N", 0.3333, 1.0, 0.1169], ["N", 0.1667, 0.1667, 0.1169], ["N", 0.3333, 0.5, 0.1169], ["N", 0.5, 0.8333, 0.1169], ["N", 0.5, 0.3333, 0.1169], ["N", 0.6667, 0.6667, 0.1169], ["N", 0.8333, 1.0, 0.1169], ["N", 0.6667, 0.1667, 0.1169], ["N", 0.8333, 0.5, 0.1169], ["N", 0.0, 0.8333, 0.1169], ["N", 1.0, 0.3333, 0.1169], ["Ga", 0.1667, 0.6667, 0.1562], ["Ga", 0.3333, 1.0, 0.1562], ["Ga", 0.1667, 0.1667, 0.1562], ["Ga", 0.3333, 0.5, 0.1562], ["Ga", 0.5, 0.8333, 0.1562], ["Ga", 0.5, 0.3333, 0.1562], ["Ga", 0.6667, 0.6667, 0.1562], ["Ga", 0.8333, 1.0, 0.1562], ["Ga", 0.6667, 0.1667, 0.1562], ["Ga", 0.8333, 0.5, 0.1562], ["Ga", 0.0, 0.8333, 0.1562], ["Ga", 1.0, 0.3333, 0.1562], ["N", 0.0, 0.5, 0.169], ["N", 0.1667, 0.8333, 0.169], ["N", 0.0, 0.0, 0.169], ["N", 0.1667, 0.3333, 0.169], ["N", 0.3333, 0.6667, 0.169], ["N", 0.3333, 0.1667, 0.169], ["N", 0.5, 0.5, 0.169], ["N", 0.6667, 0.8333, 0.169], ["N", 0.5, 0.0, 0.169], ["N", 0.6667, 0.3333, 0.169], ["N", 0.8333, 0.6667, 0.169], ["N", 0.8333, 0.1667, 0.169], ["Ga", 0.0, 0.5, 0.2082], ["Ga", 0.1667, 0.8333, 0.2082], ["Ga", 0.0, 0.0, 0.2082], ["Ga", 0.1667, 0.3333, 0.2082], ["Ga", 0.3333, 0.6667, 0.2082], ["Ga", 0.3333, 0.1667, 0.2082], ["Ga", 0.5, 0.5, 0.2082], ["Ga", 0.6667, 0.8333, 0.2082], ["Ga", 0.5, 0.0, 0.2082], ["Ga", 0.6667, 0.3333, 0.2082], ["Ga", 0.8333, 0.6667, 0.2082], ["Ga", 0.8333, 0.1667, 0.2082], ["N", 0.1667, 0.6667, 0.2211], ["N", 0.3333, 1.0, 0.2211], ["N", 0.1667, 0.1667, 0.2211], ["N", 0.3333, 0.5, 0.2211], ["N", 0.5, 0.8333, 0.2211], ["N", 0.5, 0.3333, 0.2211], ["N", 0.6667, 0.6667, 0.2211], ["N", 0.8333, 1.0, 0.2211], ["N", 0.6667, 0.1667, 0.2211], ["N", 0.8333, 0.5, 0.2211], ["N", 0.0, 0.8333, 0.2211], ["N", 1.0, 0.3333, 0.2211], ["H", 0.3333, 1.0, 0.2415], ["H", 0.1667, 0.1667, 0.2415], ["H", 0.3333, 0.5, 0.2415], ["H", 0.5, 0.8333, 0.2415], ["H", 0.6667, 0.6667, 0.2415], ["H", 0.6667, 0.1667, 0.2415], ["H", 0.8333, 0.5, 0.2415], ["H", 0.0, 0.8333, 0.2415], ["H", 1.0, 0.3333, 0.2415], ["Hf", 0.8515, 0.9862, 0.6272], ["N", 0.2958, 0.7246, 0.9019], ["Zn", 0.1611, 0.1745, 0.6165], ["Zn", 0.1471, 0.4609, 0.8413], ["O", 0.9023, 0.3232, 0.7595], ["Hf", 0.8115, 0.4905, 0.934], ["Zn", 0.1901, 0.3015, 0.7391], ["O", 0.8174, 0.5107, 0.7983], ["N", 0.6665, 0.8395, 0.9378], ["Zn", 0.0367, 0.7917, 0.6557], ["Zn", 0.9229, 0.9395, 0.687], ["Zn", 0.3694, 0.129, 0.7846], ["Zn", 0.8295, 0.9956, 0.9508], ["N", 0.6814, 0.8407, 0.6018], ["Hf", 0.1578, 0.8323, 0.7831], ["N", 0.7368, 0.3025, 0.9108], ["O", 0.0076, 0.1385, 0.7492], ["O", 0.5649, 0.3238, 0.7374], ["O", 0.2308, 0.921, 0.6498], ["Zn", 0.0867, 0.2598, 0.6811], ["N", 0.1612, 0.333, 0.9621], ["O", 0.511, 0.9589, 0.6941], ["O", 0.1683, 0.3452, 0.5997], ["O", 0.9902, 0.6265, 0.9139], ["Zn", 0.3431, 0.9641, 0.6805], ["Hf", 0.8191, 0.0974, 0.7333], ["N", 0.0746, 0.4251, 0.6925], ["Zn", 0.0554, 0.8807, 0.838], ["Hf", 0.5118, 0.9835, 0.8262], ["O", 0.2499, 0.005, 0.7566], ["N", 0.3442, 0.5111, 0.8423], ["Zn", 0.0485, 0.7356, 0.7172], ["N", 0.1611, 0.8189, 0.958], ["Zn", 0.9654, 0.7418, 0.8881], ["O", 0.6177, 0.715, 0.8749], ["O", 0.6276, 0.064, 0.7519], ["N", 0.9063, 0.593, 0.6572], ["O", 0.4046, 0.663, 0.6684], ["N", 0.5382, 0.3604, 0.8629], ["Zn", 0.7296, 0.201, 0.7822], ["O", 0.4292, 0.702, 0.741], ["Zn", 0.2661, 0.5913, 0.7621], ["O", 0.3896, 0.8133, 0.8501], ["Zn", 0.7759, 0.1508, 0.6743], ["Zn", 0.7667, 0.6406, 0.6705], ["O", 0.0326, 0.9036, 0.7137], ["Zn", 0.0193, 0.26, 0.782], ["Zn", 0.9281, 0.9182, 0.7481], ["O", 0.5049, 0.5107, 0.5969], ["Zn", 0.4879, 0.6612, 0.8207], ["Zn", 0.3234, 0.1725, 0.9138], ["Zn", 0.727, 0.9123, 0.8038], ["O", 0.6105, 0.185, 0.8102], ["Zn", 0.7902, 0.6674, 0.7879], ["N", 0.5042, 0.511, 0.9624], ["O", 0.8327, 0.1485, 0.6002], ["O", 0.2211, 0.4074, 0.7705], ["Zn", 0.4695, 0.5266, 0.6709], ["Zn", 0.158, 0.1639, 0.9534], ["O", 0.3385, 0.96, 0.8038], ["O", 0.971, 0.8185, 0.7734], ["Zn", 0.1193, 0.308, 0.8993], ["O", 0.6612, 0.5926, 0.7565], ["Zn", 0.9331, 0.5147, 0.7698], ["N", 0.6565, 0.3304, 0.6051], ["Zn", 0.543, 0.8518, 0.6676], ["Hf", 0.9099, 0.1241, 0.8397], ["Zn", 0.9908, 0.3119, 0.6195], ["O", 0.6837, 0.9976, 0.6476], ["Zn", 0.5669, 0.1538, 0.7234], ["Zn", 0.0014, 0.8432, 0.9456], ["O", 0.0014, 0.487, 0.6011], ["O", 0.5147, 0.8268, 0.7985], ["O", 0.6733, 0.3428, 0.9632], ["Zn", 0.8816, 0.3404, 0.8845], ["Zn", 0.8262, 0.4984, 0.6204], ["O", 0.8343, 0.6593, 0.962], ["O", 0.9008, 0.0956, 0.6961], ["Zn", 0.3994, 0.8203, 0.7191], ["Zn", 0.6553, 0.5431, 0.8768], ["Zn", 0.4184, 0.6814, 0.8731], ["O", 0.6899, 0.7283, 0.8127], ["Zn", 0.5859, 0.2428, 0.8842], ["O", 0.9441, 0.2041, 0.8763], ["O", 0.8453, 0.2926, 0.6464], ["Zn", 0.291, 0.3632, 0.8092], ["O", 0.1535, 0.8909, 0.8729], ["Zn", 0.497, 0.3428, 0.9534], ["Zn", 0.5176, 0.8456, 0.6105], ["Zn", 0.6666, 0.1723, 0.9415], ["Zn", 0.6223, 0.6915, 0.7268], ["N", 0.0027, 0.0066, 0.5998], ["N", 0.8401, 0.6541, 0.5993], ["N", 0.8692, 0.8399, 0.6539], ["O", 0.7626, 0.2238, 0.7091], ["O", 0.8414, 0.657, 0.8583], ["N", 0.3357, 0.162, 0.958], ["Zn", 0.4977, 0.3455, 0.6174], ["O", 0.9874, 0.5018, 0.9616], ["N", 0.9913, 0.9955, 0.9624], ["Zn", 0.1599, 0.6617, 0.6089], ["Hf", 0.3363, 0.9083, 0.8803], ["N", 0.3262, 0.6698, 0.9617], ["Zn", 0.9192, 0.5649, 0.8329], ["O", 0.8403, 0.1059, 0.7961], ["Zn", 0.6632, 0.6634, 0.9461], ["O", 0.6988, 0.9983, 0.8391], ["Zn", 0.364, 0.3614, 0.8638], ["Zn", 0.9894, 0.8326, 0.6077], ["Zn", 0.2238, 0.0652, 0.7217], ["O", 0.3998, 0.0514, 0.911], ["Zn", 0.6887, 0.1833, 0.6179], ["Zn", 0.0625, 0.0367, 0.882], ["O", 0.3885, 0.396, 0.643], ["Zn", 0.3208, 0.9994, 0.616], ["O", 0.4903, 0.9999, 0.6017], ["Zn", 0.2302, 0.6029, 0.6867], ["N", 0.4229, 0.3077, 0.7987], ["Zn", 0.7172, 0.5083, 0.726], ["N", 0.7381, 0.8857, 0.7379], ["O", 0.6977, 0.5569, 0.9156], ["O", 0.938, 0.8815, 0.9071], ["Zn", 0.9377, 0.3991, 0.7203], ["O", 0.2436, 0.2568, 0.7073], ["Zn", 0.3346, 0.9868, 0.9484], ["Zn", 0.5787, 0.8661, 0.7614], ["Zn", 0.5372, 0.4128, 0.7703], ["O", 0.4005, 0.1284, 0.7019], ["O", 0.0786, 0.4376, 0.9146], ["Zn", 0.1219, 0.5937, 0.8832], ["Zn", 0.5552, 0.3121, 0.8267], ["Zn", 0.6834, 0.6713, 0.6086], ["O", 0.141, 0.6597, 0.7669], ["O", 0.0722, 0.7509, 0.8181], ["O", 0.1673, 0.8301, 0.5978], ["Zn", 0.4926, 0.8198, 0.9461], ["O", 0.9085, 0.5567, 0.73], ["O", 0.0882, 0.2824, 0.8198], ["N", 0.9972, 0.4787, 0.8561], ["O", 0.4929, 0.0737, 0.8604], ["Zn", 0.739, 0.8251, 0.9036], ["Hf", 0.168, 0.6559, 0.9381], ["Zn", 0.453, 0.3295, 0.7058], ["N", 0.9588, 0.9752, 0.8466], ["Zn", 0.9986, 0.3325, 0.9487], ["Zn", 0.3416, 0.496, 0.6158], ["O", 0.2219, 0.7683, 0.7016], ["O", 0.8257, 0.1688, 0.962], ["O", 0.0315, 0.1758, 0.6449], ["O", 0.3362, 0.6667, 0.6018], ["Zn", 0.7777, 0.7932, 0.8485], ["N", 0.6079, 0.5531, 0.6974], ["Zn", 0.3312, 0.4986, 0.9533], ["N", 0.2238, 0.2232, 0.8903], ["O", 0.5179, 0.0065, 0.9612], ["O", 0.327, 0.1689, 0.6013], ["Zn", 0.9531, 0.4601, 0.6686]]}, "definitions": "The barrier for holes is the channel's valence edge less the insulator's, and that for electrons is the insulator's conduction edge less the channel's. By our own rule, the glass's valence edge passes over one filled level for every 20 anions, which in oxides usually puts it 0.2 to 0.7 eV under the highest, and with nitrogen can put it further. Its conduction edge passes over up to as many empty levels that are spread over fewer than ten atoms.", "run_times": ["r²SCAN and HSE06 on the channel's crystal (4 atoms): 11 s on 16 vCPUs (Intel Xeon).", "melt, quench and vibrations of the glass with PET-MAD, 6 runs (137 atoms): 4,224 to 4,928 s each on 4 vCPUs (AMD EPYC).", "r²SCAN relaxation of the glass in the DFT code, 6 runs (137 atoms): 368 to 1,154 s each on 16 vCPUs (AMD EPYC, Intel Xeon).", "levels of the glass in the DFT code, once with HSE06 and twice with dielectric-dependent PBE0, 6 runs (137 atoms): 830 to 1,463 s each on 16 vCPUs (AMD EPYC, Intel Xeon).", "melt and quench of the insulator on the channel with PET-MAD, 10 runs (325 atoms): 1,208 to 3,700 s each on 16 vCPUs (AMD EPYC).", "r²SCAN relaxation of the stack in the DFT code, 10 runs (415 atoms): 531 to 834 s each on 16 vCPUs (AMD EPYC)."]}